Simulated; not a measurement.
{"formula": "TiO2", "space_group": "I4_1/amd", "property": "a dopant's or impurity's charge states, levels and formation energy", "of": {"defect": "W on Ti's site"}, "series": ["Guests on Ti's site in TiO2 (I4_1/amd)", "W on Ti's site in different crystals"], "results": {"r²SCAN": {"method": {"name": "r²SCAN supercell at one k-point, searched from several starting structures in PBEsol, corrected for its size, and set against HSE06's band edges, with the energies of the states that are stable or nearly so from a larger supercell of 144 atoms", "program": "VASP 6.6.1 for the supercells and the alignment of the band edges, and our DFT code for the host's permittivities, gap in HSE06 and competing phases, with our own scripts for the search, the relaxations and the size correction", "known_error": "As it's run here, against 33 measured levels of 4d and 5d metals on a site (21 in Si or Ge), this method was 0.18 eV off on average, or 14% of the gap (35% at worst), and mostly too high, where guessing mid-gap is 26% off. Any that it didn't find in the gap (5) count as at its edge. That passed our mark. The tests of the method as it's run here weren't blind: the calculation, and our rules for which values count, were refined after results on those cases had been seen, though nothing was fitted to them. Formation energies were checked only for 8 interstitial 3d metals in Si, and were 0.43 eV (16%) from measured ones on average, and mostly too low.", "formation_energies": "They are VASP's, all lowered by 0.35 eV, which is our DFT code's difference from it on single points at a charge of +2, each with its own elements. That is because VASP's PAW files here are lighter. The codes' difference can change with the guest's valence and bonds, so at another charge most of that shift may not apply."}, "values": {"host_band_gap_in_HSE06_eV": 3.63, "stable_charges": [2, 1], "further_charges_may_be_stable": true, "transition_levels": [{"charges": "+2/+1", "above_valence_band_eV": null, "below_conduction_band_eV": null}], "formation_energy_with_fermi_level_at_valence_band_top_eV": {"+2": -6.43, "+1": null}, "formation_energy_with_fermi_level_in_mid_gap_eV": -2.8, "growth_for_these_energies": {"favours_the_defect": "most", "chemical_potentials_from_elements_at_0_K_eV": {"W": 0.0, "Ti": -3.7}, "in_equilibrium_with": ["solid WO₂ from the Materials Project"]}, "unpaired_electrons": {"+2": 0, "+1": 1}}, "bader_charges": {"method": "Bader's partition of r²SCAN's density in our DFT code, on VASP's structures and spins, in units of e. They are usually much smaller than formal charges.", "by_the_cell's_charge": {"+2": {"guest": 3.2, "atom_that_it_replaces": 2.37, "nearest_neighbours": [{"element": "O", "count": 6, "mean_charge": -1.17, "in_the_perfect_crystal": -1.19}]}}}, "second_code": {"method": "Our DFT code repeated the stable states in r²SCAN as single points on VASP's structures and spins, with its own PAW files and its own energies of the elements. It then searched each for a lower electronic state, with the spin free and the atoms held. The structures, the band edges, any change in a larger supercell and any hydrogen-like estimate are taken from the first calculation, so those aren't checked. For a localised carrier only the closed shell at its structure was repeated, since its energy is taken from that.", "formation_energy_from_the_elements_in_mid_gap": {"dft_eV": 0.9, "difference_as_percent": -28.1}, "search_by_charge": {"+2": "It found no state more than 0.05 eV lower."}}}, "HSE06": {"method": {"name": "HSE06 supercell at one k-point, with the atoms relaxed from where r²SCAN left them after a search in PBEsol, and corrected for its size, with r²SCAN's changes of energy in a larger supercell of 144 atoms", "program": "Our DFT code, after the semilocal runs in VASP 6.6.1, with our own scripts for the search, the relaxations and the size correction", "known_error": "As it's run here, against 33 measured levels of 4d and 5d metals on a site (21 in Si or Ge), this method was 0.12 eV off on average, or 10% of the gap (32% at worst), and mostly too high, where guessing mid-gap is 26% off. Any that it didn't find in the gap (6) count as at its edge. That passed our mark. The tests of the method as it's run here weren't blind: the calculation, and our rules for which values count, were refined after results on those cases had been seen, though nothing was fitted to them."}, "values": {"host_band_gap_eV": 3.67, "stable_charges": [2, 1, 0], "further_charges_may_be_stable": true, "transition_levels": [{"charges": "+2/+1", "above_valence_band_eV": 3.64, "below_conduction_band_eV": 0.04}, {"charges": "+1/0", "above_valence_band_eV": null, "below_conduction_band_eV": null}]}}, "DD-RSH-CAM": {"method": {"name": "DD-RSH-CAM supercell at one k-point, with the atoms relaxed from where r²SCAN left them after a search in PBEsol, and corrected for its size, with r²SCAN's changes of energy in a larger supercell of 144 atoms", "program": "Our DFT code, after the semilocal runs in VASP 6.6.1, with our own scripts for the search, the relaxations and the size correction", "known_error": "As it's run here, against 31 measured levels of 4d and 5d metals on a site (21 in Si or Ge), this method was 0.17 eV off on average, or 13% of the gap (32% at worst), and mostly too high, where guessing mid-gap is 25% off. Any that it didn't find in the gap (6) count as at its edge. That passed our mark. It gave no value for 2 more. The tests of the method as it's run here weren't blind: the calculation, and our rules for which values count, were refined after results on those cases had been seen, though nothing was fitted to them."}, "values": {"host_band_gap_eV": 4.66, "stable_charges": [2, 1, 0], "further_charges_may_be_stable": true, "transition_levels": [{"charges": "+2/+1", "above_valence_band_eV": 4.06, "below_conduction_band_eV": 0.6}, {"charges": "+1/0", "above_valence_band_eV": null, "below_conduction_band_eV": null}], "capture_of_a_carrier": {"charge_before": 1, "captures": "hole", "zero_phonon_line_eV": 4.06, "relaxation_energy_eV": 1.02, "mean_phonon_energy_meV": 93, "huang_rhys_factor": 10.9, "classical_barrier_to_nonradiative_capture_eV": 2.26, "emission_peak_if_radiative_eV": 3.04, "emission_width_at_300_K_eV": 0.75}}}}, "formation_energy_from_the_elements_in_mid_gap": {"about": "The guest comes from its element at 0 K, and any atom that it replaces returns to its own, so no compound limits their chemical potentials. The Fermi level is in the middle of HSE06's gap, and each method has its own lowest charge there. The elements have r²SCAN's structures and magnetic orders in each method, but for weak moments and moves worth under 0.05 eV, and any change that r²SCAN found in a larger supercell is added in each. Unless it's noted otherwise, the r²SCAN and rev-vdW-DF2 values are VASP's, shifted by our DFT code's difference from it on single points in r²SCAN. The HSE06 value comes from the same code and supercells as its levels, with no dispersion forces. The rev-vdW-DF2 value comes from single points in VASP on r²SCAN's structures and spins, at each charge within 0.5 eV of the lowest in r²SCAN. HSE06's and rev-vdW-DF2's formation energies haven't been checked against measurements. HSE06's value rests on elemental Ti and W, and a hybrid is poorly suited to a metal with partly filled d bands. The shift of VASP's values is 0.35 eV downwards.", "r²SCAN": {"program": "VASP, shifted towards our DFT code", "charge": 2, "energy_eV": 0.9}, "HSE06": {"program": "our DFT code", "charge": 2, "energy_eV": 0.93, "by_charge_with_fermi_level_at_valence_band_top_eV": {"+2": -2.74, "+1": 0.9}}, "rev-vdW-DF2": {"program": "VASP, shifted towards our DFT code", "charge": 2, "energy_eV": 0.86}, "agreement": {"on_the_sign": "they agree", "spread_eV": 0.07, "spread_as_percent_of_the_mean_size": 8}}, "explaining_quantities": {"about": "These are for the first supercell, and the charges that came out stable, except those whose energy is only an estimate. Each functional relaxes from the last one's structure, and stops once it's predicted to gain under 8 meV more (16 in r²SCAN, after its first step), so distances may be a few hundredths of an Å off its own minimum, or still the last one's. One k-point can split bonds that should be equal, by as much as 6% for a soft centre in a narrow gap, and so a splitting of that size doesn't show a real distortion. A guest's move off its site may be false too. Orbitals are Kohn–Sham ones at the supercell's one k-point, which misses the band edges, and count from that functional's own valence-band top with no correction for the cell's charge, so they aren't transition levels. The nearest atoms needn't all be bonded.", "host_band_edges_on_r²SCAN's_structure_with_the_mean_potentials_aligned": {"r²SCAN": {"valence_band_top_eV": 0.0, "conduction_band_bottom_eV": 2.51}, "HSE06": {"valence_band_top_eV": -0.63, "conduction_band_bottom_eV": 3.0}}, "host_static_permittivity_in_r²SCAN_principal_values": [27.2, 58.1, 58.1], "r²SCAN": {"moments_and_shares": "within VASP's atomic spheres", "nearest_atoms_of_the_replaced_atom_Å": {"O": [1.93, 1.93, 1.93, 1.93, 1.99, 1.99]}, "by_charge": {"+2": {"no_atom_moved_in_this_functional": true, "nearest_atoms_Å": {"O": [1.89, 1.89, 1.9, 1.9, 1.95, 1.96]}, "guest_off_its_site_Å": 0.01, "largest_move_of_a_host_atom_Å": 0.09, "the_cell's_moment_μB": 0, "highest_filled_orbital": {"eV": -0.14, "percent_on_the_guest": 0}, "lowest_empty_orbital": {"eV": 2.88, "percent_on_the_guest": 17}}, "+1": {"is_settled": false, "nearest_atoms_Å": {"O": [1.92, 1.92, 1.93, 1.93, 1.94, 1.94]}, "guest_off_its_site_Å": 0.01, "largest_move_of_a_host_atom_Å": 0.09, "percent_of_the_trapped_carrier_on_the_guest": 39}}}, "HSE06": {"moments_and_shares": "Hirshfeld's and Voronoi's, in our DFT code", "nearest_atoms_of_the_replaced_atom_Å": {"O": [1.94, 1.94, 1.93, 1.93, 1.98, 1.98]}, "by_charge": {"+2": {"nearest_atoms_Å": {"O": [1.88, 1.88, 1.89, 1.89, 1.94, 1.95]}, "guest_off_its_site_Å": 0.0, "largest_move_of_a_host_atom_Å": 0.09, "the_cell's_moment_μB": 0, "highest_filled_orbital": {"eV": -0.13, "percent_on_the_guest": 0}, "lowest_empty_orbital": {"eV": 4.11, "percent_on_the_guest": 8}}, "+1": {"nearest_atoms_Å": {"O": [1.93, 1.94, 1.94, 1.94, 1.94, 1.94]}, "guest_off_its_site_Å": 0.01, "largest_move_of_a_host_atom_Å": 0.09, "the_cell's_moment_μB": 1, "moment_on_the_guest_μB": 0.54, "highest_filled_orbital": {"eV": 3.15, "percent_on_the_guest": 40}, "lowest_empty_orbital": {"eV": 4.13, "percent_on_the_guest": 0}}}}, "DD-RSH-CAM": {"moments_and_shares": "Hirshfeld's and Voronoi's, in our DFT code", "nearest_atoms_of_the_replaced_atom_Å": {"O": [1.94, 1.94, 1.94, 1.94, 1.96, 1.96]}, "by_charge": {"+2": {"nearest_atoms_Å": {"O": [1.88, 1.88, 1.88, 1.88, 1.94, 1.94]}, "guest_off_its_site_Å": 0.0, "largest_move_of_a_host_atom_Å": 0.09, "the_cell's_moment_μB": 0, "highest_filled_orbital": {"eV": -0.13, "percent_on_the_guest": 0}, "lowest_empty_orbital": {"eV": 5.02, "percent_on_the_guest": 17}}, "+1": {"nearest_atoms_Å": {"O": [1.92, 1.92, 1.96, 1.96, 1.96, 1.96]}, "guest_off_its_site_Å": 0.01, "largest_move_of_a_host_atom_Å": 0.09, "the_cell's_moment_μB": 1, "moment_on_the_guest_μB": 0.67, "highest_filled_orbital": {"eV": 3.06, "percent_on_the_guest": 49}, "lowest_empty_orbital": {"eV": 5.11, "percent_on_the_guest": 2}}}}}, "structure": {"host": {"relaxed_in": "r²SCAN", "relaxed_by": "our DFT code", "origin_choice": 2, "cell": {"a": 3.778, "c": 9.58}, "sites": [["Ti", "4a", 0, 0.75, 0.125], ["O", "8e", 0, 0.25, 0.0823]], "starting_structure": "a measured one from the Crystallography Open Database"}, "defect_in_r²SCAN": {"supercell_vectors_Å": [[0.0, 0.0, 9.58], [-7.555, 7.555, 0.0], [-9.444, -1.889, 4.79]], "the_16_nearest_atoms_from_the_guest_by_charge_Å": {"+2": [["O", 0.0, 1.85, -0.38], ["O", 1.85, -0.01, 0.39], ["O", 0.0, -1.86, -0.39], ["O", -1.86, 0.0, 0.4], ["O", 0.0, 0.0, -1.95], ["O", 0.01, -0.01, 1.96], ["Ti", -0.02, 1.94, -2.46], ["Ti", 0.01, -1.96, -2.45], ["Ti", -1.95, 0.0, 2.46], ["Ti", 1.95, -0.02, 2.47], ["Ti", -0.01, 3.84, 0.02], ["Ti", -3.84, 0.01, -0.02], ["Ti", 3.84, -0.01, -0.02], ["Ti", 0.01, -3.84, 0.03], ["O", -1.89, 1.87, -2.8], ["O", 1.89, 1.86, -2.8]], "+1, not settled": [["O", 0.0, 1.88, -0.39], ["O", -1.88, 0.0, 0.4], ["O", 1.89, -0.01, 0.39], ["O", 0.0, -1.89, -0.4], ["O", 0.01, 0.0, -1.94], ["O", 0.0, -0.01, 1.94], ["Ti", -1.95, 0.0, 2.44], ["Ti", 1.95, -0.02, 2.44], ["Ti", -0.01, 1.95, -2.45], ["Ti", 0.02, -1.96, -2.44], ["Ti", -0.01, 3.8, 0.01], ["Ti", -3.8, 0.01, -0.02], ["Ti", 3.8, -0.01, -0.01], ["Ti", 0.01, -3.81, 0.01], ["O", -1.87, 1.88, 2.8], ["O", -1.89, 1.86, -2.8]]}}}, "notes": {"on all the methods": ["Charges from +2 to 0 were calculated, in a supercell of 72 atoms whose images lie 9.6 Å apart. There, at one mean-value k-point, away from Γ, VASP relaxed 18 defect structures with PBEsol, and then, with r²SCAN, the best at each charge that the defect held. A relaxation stops, often at its first step in the second functional, once it is predicted to gain under 4 meV more in the first or 8 meV in the second (16 after its first step), and that gain is counted. One that runs out of steps may have up to 50 meV left. The size correction (after Kumagai and Oba) uses a static permittivity of 27 to 58 by axis. Of the structures in PBEsol, 8 began from random distortions, at charges of +2 and +1. Where PBEsol left other forms near the best there, the lowest few were relaxed in r²SCAN too. That stage found no clearly lower state that is counted.", "Only the nearest neighbours are listed, so longer bonds may be left out.", "Every value leaves out spin–orbit coupling, which in r²SCAN hardly changes the host's gap. It is strong in the 5d shell of W, so any level or spin that involves that shell is less sure.", "The host was relaxed with its symmetry kept. On a coarser k-mesh that both codes took, VASP's gap with the supercell's PAW files differs from our DFT code's in HSE06 by −0.082 eV (−2.3%), and in DD-RSH-CAM by −0.095 eV (−2.1%). The conduction-band bottom is set by our DFT code's gap, so depths below it from VASP's cells would change by as much against VASP's own.", "DD-RSH-CAM's share of exact exchange comes from the electronic permittivity in r²SCAN, and wasn't made self-consistent. Fitted to the screening in the random-phase approximation on r²SCAN's bands, its inverse range is 1.39 Å⁻¹.", "The search can still miss a lower structure. In 91 settled defects of a random sample, twelve further random starting structures at each charge that they held lowered the least energy at some Fermi level by over 0.1 eV in 11, in r²SCAN's first supercell. The median of those falls was 0.4 eV (17% of the gap), and the largest 1.9 eV. Counting unstable charges too, 27 of 424 states fell by over 0.1 eV. This record's values include no such further random structures.", "To scale any error here, 0.1 eV is 2.8% of this crystal's gap in HSE06. The tests and other runs of ours that the methods' notes cite mostly used earlier builds of the programs."], "on r²SCAN": ["Aligned by the mean electrostatic potential, HSE06's valence-band top lies 0.63 eV below r²SCAN's, and its conduction-band bottom 0.49 eV above r²SCAN's, whose gap is 2.51 eV with the supercell's settings. Unless it is said below, a deep level stays put while those edges move, so its depth changes by that edge's shift.", "With r²SCAN, VASP also relaxed the states that are stable or nearly so in a larger supercell, of 144 atoms whose images lie 12.2 Å apart, and corrected them likewise. That changed their energies by +0.04 eV at +2 and −0.04 eV at +1 with the electron trapped. The results include those changes, while the structures are the first cell's. Any other charge takes the change of the nearest one that was repeated without a trapped carrier. Counting from the valence-band top, the first cell alone gave (+2/+1) at 3.58 eV; (+1/0) not settled. Not all of that is settled.", "It isn't known whether the defect can turn negative.", "At a charge of +2, it has 6 O at 1.89 to 1.96 Å, where Ti had 6 O at 1.93 to 1.99 Å. At a charge of +1 the defect has the localised electron. 39% of its orbital is on one W, with 27% in all on four Ti nearby. The W's 6 bonds to O, of 1.89 to 1.96 Å, change by between −0.02 and +0.03 Å.", "Where W has a partly filled d or f shell, its levels are less sure, since r²SCAN misplaces such a shell.", "These further numbers aren't settled. A state at a charge of 0 isn't counted, since this method can't put a further, loosely held electron on the same footing as the trapped first one. If it is counted, then by r²SCAN's own states, at +2, +1 and 0, without the trapped one, (+1/0) lies 0.40 eV inside the conduction band. A carrier in a wide orbital is counted from its band edge there, and moves with it from r²SCAN to HSE06. The energy of so spread an electron depends on the cell. At its one k-point, the perfect crystal's lowest empty level lies 0.42 eV above the conduction-band bottom. The distortion that traps the electron costs 0.53 eV, so that its light would peak at 2.97 eV.", "At a charge of +1 the electron is loosely trapped. In our tests such ones came out up to 1.1 eV deeper than in HSE06, so that charge's energy and levels aren't settled. Whether a charge more negative than +1 is stable isn't known, since that turns on an energy that this method can't give.", "These numbers aren't settled, and are only for information. With the Fermi level at the valence-band top, the formation energy came out at −2.94 eV at a charge of +1 and 0.69 eV or less at 0. A bound isn't a run's energy, but that of the next charge with a weakly bound carrier added. A localised carrier's energy is from an orbital of the distorted cell without it, and moves with its band edge from r²SCAN to HSE06. Counted from the valence-band top, the runs put the level (+2/+1) at 3.50 eV.", "O₂ is taken as no richer than at 1000 K and 1 bar, and all else is at 0 K. With the Fermi level less than 3.22 eV above the valence-band top its energy is below zero, so it would form until it had pushed the Fermi level back.", "In such a compound of Ti, HSE06's gap may be too wide as well as too narrow, and the levels' depths err with it. The edges' error also passes into the formation energies of charged states, and of those with a shallow or localised carrier.", "The chemical potentials rest on energies at 0 K in r²SCAN, by our DFT code, of the elements, the host and any competing phases, each relaxed within its symmetry and searched for lower magnetic states in small cells. Those phases were picked from lists of known and predicted crystals by earlier calculations and learned potentials' estimates, so one may have been missed. Unmeasured cells that seem to be only the host with a little of the guest weren't counted.", "The formation energy depends only on the difference between the two chemical potentials, and other pairs may give the same."], "on HSE06": ["Our DFT code then relaxed the perfect cell and four of the defect's structures in HSE06, on the same lattice. The perfect cell's atoms moved by up to 0.01 Å, which gained 0.06 eV, and the defect's structures were given the same moves beforehand. The valence-band top and the gap of 3.67 eV are HSE06's by our DFT code for the crystal's own cell, whose atoms were relaxed likewise, but on a k-mesh and with its symmetry kept. That widened the gap by 0.04 eV.", "At each structure's end our DFT code searched for a lower electronic state, with the net spin free. The atoms were held in that search, so it can miss a state that is lower only once they have moved. At a charge of 0 it found a state 0.06 eV lower, with a net moment of 0.0 μB, which isn't counted, since a carrier is in a band or a wide orbital there, which gains too much by exchange with itself in so small a cell.", "With r²SCAN, VASP also relaxed the states that are stable or nearly so in a larger supercell, of 144 atoms whose images lie 12.2 Å apart, and corrected them likewise. That changed their energies by +0.04 eV at +2 and −0.04 eV at +1. HSE06 wasn't run in that cell, and its energies at those charges are given the same changes. Any other charge takes the change of the nearest one that was repeated without a trapped carrier. Where its own electron is spread and not trapped, that state takes the change of the one without it.", "As the Fermi level rises through the gap, the defect's charge goes from +2 to +1, then 0. (+2/+1) lies 3.64 eV above the valence-band top and 0.04 eV below the conduction-band bottom. (+1/0) isn't settled: at a charge of 0, a further electron may well be held like the one before it, but this method can't show by how much. It isn't known whether the defect can turn negative.", "Counting from the valence-band top, the study from r²SCAN's energies, in HSE06's gap of 3.63 eV on r²SCAN's structure, has (+2/+1) at 3.50 eV; (+1/0) not settled. That study's energy at a charge of +1 isn't plain r²SCAN's, whose self-interaction tends to spread a carrier. The trapped electron's energy is taken from its orbital, as calculated in the same structure without that carrier. Not all of that study's levels are settled.", "At a charge of +2, it has 6 O at 1.88 to 1.95 Å, where Ti had 6 O at 1.94 to 1.97 Å. At a charge of +1, with one unpaired electron and 52% of the atoms' spin on one W, it has 6 O at 1.94 Å, where Ti had 6 O at 1.94 to 1.97 Å.", "The defect's own relaxation in HSE06 gained 0.02 eV at +2, 0.02 eV at +1 and 0.03 eV at 0.", "Where W has a partly filled d or f shell, its levels are less sure, since its starting structures and spins come from semilocal functionals, and a hybrid too can misplace such a shell.", "These further numbers aren't settled. By HSE06's own states, at +2, +1 and 0, (+1/0) lies 0.44 eV inside the conduction band.", "In such a compound of Ti, HSE06's gap may be too wide as well as too narrow, and the levels' depths err with it."], "on DD-RSH-CAM": ["Our DFT code then relaxed the perfect cell and four of the defect's structures in DD-RSH-CAM, on the same lattice. The perfect cell's atoms moved by up to 0.02 Å, which gained 0.19 eV, and the defect's structures were given the same moves beforehand. The valence-band top and the gap of 4.66 eV are DD-RSH-CAM's by our DFT code for the crystal's own cell, whose atoms were relaxed likewise, but on a k-mesh and with its symmetry kept. That widened the gap by 0.09 eV. DD-RSH-CAM's share of exact exchange falls from 100% at short range to 17% at long range, which is the inverse of the crystal's electronic permittivity, and is half way between at 0.3 Å. Where a band edge is made of d levels whose shell isn't full, DD-RSH-CAM's gap can be far too wide: by 1 to 3 eV in the monoxides from MnO to NiO (Liu et al., 2020, J. Phys.: Condens. Matter 32, 015502). In our tests it is 0.7 eV too wide in TiO₂, whose shell is empty, and in LiCoO₂, whose cobalt has no moment, it is 6.5 eV where HSE06 gives 4.2.", "At each structure's end our DFT code searched for a lower electronic state, with the net spin free. The atoms were held in that search, so it can miss a state that is lower only once they have moved. At a charge of 0 it found a state 0.07 eV lower, with a net moment of 0.0 μB, which isn't counted, since a carrier is in a band or a wide orbital there, which gains too much by exchange with itself in so small a cell.", "With r²SCAN, VASP also relaxed the states that are stable or nearly so in a larger supercell, of 144 atoms whose images lie 12.2 Å apart, and corrected them likewise. That changed their energies by +0.04 eV at +2 and −0.04 eV at +1. DD-RSH-CAM wasn't run in that cell, and its energies at those charges are given the same changes. Any other charge takes the change of the nearest one that was repeated without a trapped carrier. Where its own electron is spread and not trapped, that state takes the change of the one without it.", "As the Fermi level rises through the gap, the defect's charge goes from +2 to +1, then 0. (+2/+1) lies 4.06 eV above the valence-band top and 0.60 eV below the conduction-band bottom. (+1/0) isn't settled: at a charge of 0, a further electron may well be held like the one before it, but this method can't show by how much. It isn't known whether the defect can turn negative.", "Counting from the valence-band top, the study from r²SCAN's energies, in HSE06's gap of 3.6 eV, has (+2/+1) at 3.50 eV; (+1/0) not settled. That puts (+2/+1) 0.13 eV below HSE06's conduction-band bottom. That study's energy at a charge of +1 isn't plain r²SCAN's, whose self-interaction tends to spread a carrier. The trapped electron's energy is taken from its orbital, as calculated in the same structure without that carrier. Not all of that study's levels are settled.", "At a charge of +2, it has 6 O at 1.88 to 1.94 Å, where Ti had 6 O at 1.94 to 1.96 Å. At a charge of +1, with one unpaired electron and 64% of the atoms' spin on one W, it has 6 O at 1.92 to 1.96 Å, where Ti had 6 O at 1.94 to 1.96 Å.", "The defect's own relaxation in DD-RSH-CAM gained 0.04 eV at +2, 0.06 eV at +1 and 0.17 eV at 0.", "At a charge of +1 the defect can capture a hole from the valence-band top, which frees 4.06 eV. The atoms then move, by 1.1 amu^½ Å in mass-weighted distance, and give 1.02 eV to phonons, so the emission peaks at 3.04 eV. Of that relaxation, 0.39 eV is the correction for the cell's size, mostly for the ions' polarisation beyond it. The motion and its forces are only those within the cell. By the forces that set off that motion, the phonons' mean energy is 93 meV, and so the Huang–Rhys factor is 11. That makes the band 0.73 eV wide at half its height in the cold, and 0.75 eV at 300 K. The two states' parabolas cross 2.3 eV up, which is the classical barrier to capture without light. Any error in DD-RSH-CAM's gap passes into these energies. Stiff modes rule the phonons' mean energy, so the Huang–Rhys factor is a lower bound. This isn't the light of a transition within W's own d or f shells, which wasn't calculated. This hybrid's light, as it's calculated here, wasn't checked against measurement.", "Where W has a partly filled d or f shell, its levels are less sure, since its starting structures and spins come from semilocal functionals, and a hybrid too can misplace such a shell.", "These further numbers aren't settled. By DD-RSH-CAM's own states, at +2, +1 and 0, (+1/0) lies 0.25 eV inside the conduction band."]}, "run_times": ["HSE06 single point, with a search for lower states, in our DFT code (72 atoms): 349 s on 8 vCPUs (AMD EPYC).", "HSE06 relaxation, with a search for lower states, in our DFT code (72 atoms): 170 s on 8 vCPUs (AMD EPYC).", "HSE06 band edges of the host in our DFT code (6 atoms): 8 s on 16 vCPUs (AMD EPYC).", "HSE06 relaxation of the host's own cell in our DFT code (6 atoms): 70 s on 8 vCPUs (Intel Xeon).", "HSE06 band edges of the host in our DFT code (6 atoms): 18 s on 8 vCPUs (AMD EPYC).", "HSE06 relaxation, with a search for lower states, in our DFT code, 4 runs (72 atoms): 16 to 35 s each on one H200.", "DD-RSH-CAM single point, with a search for lower states, in our DFT code (72 atoms): 396 s on 8 vCPUs (AMD EPYC).", "DD-RSH-CAM relaxation, with a search for lower states, in our DFT code (72 atoms): 197 s on 8 vCPUs (AMD EPYC).", "DD-RSH-CAM band edges of the host in our DFT code (6 atoms): 13 s on 16 vCPUs (AMD EPYC).", "DD-RSH-CAM relaxation of the host's own cell in our DFT code (6 atoms): 35 s on 8 vCPUs (AMD EPYC).", "DD-RSH-CAM band edges of the host in our DFT code (6 atoms): 32 s on 8 vCPUs (AMD EPYC).", "DD-RSH-CAM relaxation, with a search for lower states, in our DFT code, 4 runs (72 atoms): 36 to 60 s each on one H200.", "DD-RSH-CAM single point, with a search for lower states, in our DFT code (72 atoms): 21 s on one H200.", "HSE06 single point of a reference in our DFT code, 2 runs (1 to 2 atoms): 19 to 37 s each on 8 vCPUs (AMD EPYC).", "r²SCAN single point, with a search for lower states, in our DFT code, 3 runs (72 atoms): 30 to 66 s each on 8 vCPUs (AMD EPYC).", "r²SCAN single point of a reference in our DFT code, 2 runs (1 to 2 atoms): 4 to 6 s each on 8 vCPUs (AMD EPYC)."]}